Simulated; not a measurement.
{"formula": "Au3GeP7", "space_group": "P2_1/m", "property": "Mössbauer parameters", "of": {"nucleus": "197Au"}, "method": {"name": "r²SCAN", "program": "dft", "known_error": "Those of linear gold(I) were 11 to 38% too small, and those of square-planar gold(III) up to 1.9 mm/s off, most of all where the measured one is near zero."}, "notes": ["Spin–orbit coupling is left out, which can move the gradients at and beside Au. In our tests it moved some heavy elements' by next to nothing, and Bi's in Bi₂Se₃ by over half.", "Where the asymmetry is near 1, the signs and Vzz's axis say little."], "structure": {"cell": {"a": 6.237, "b": 10.892, "c": 6.345, "beta": 108.16}, "sites": [["Au", "2e", 0.0674, 0.25, 0.3053], ["Au", "4f", 0.3122, 0.6064, 0.6904], ["Ge", "2e", 0.6956, 0.25, 0.9557], ["P", "2e", 0.2861, 0.25, 0.7163], ["P", "4f", 0.1686, 0.0794, 0.831], ["P", "4f", 0.2014, 0.5962, 0.2854], ["P", "4f", 0.283, 0.0884, 0.1944]], "relaxed_in": "r²SCAN", "starting_structure": "a guess, made by putting other elements into another crystal's structure, and relaxing or resizing it with learned potentials"}, "values": {"sites": {"Au1": {"isomer_shift_mm_per_s": null, "quadrupole_splitting_mm_per_s": 1.32, "Vzz_1e21_V_per_m2": 12.2, "asymmetry": 0.3, "Vzz_axis": "towards a neighbouring P"}, "Au2": {"isomer_shift_mm_per_s": null, "quadrupole_splitting_mm_per_s": 1.88, "Vzz_1e21_V_per_m2": 16.0, "asymmetry": 0.82, "Vzz_axis": "at 80° to its shortest bond (to P)"}}}, "ground_state": {"method": "r²SCAN", "program": "dft", "energy_above_hull_meV_per_atom": 23, "magnetic_order": "none"}, "notes_on_the_results": {"notes": ["The parameters are for atoms at rest. Velocities are for the γ ray of 77.3 keV. The splitting has the sign of eQVzz, for the ground level's tabulated quadrupole moment Q of +547 mb (Stone, IAEA, INDC(NDS)-0833, 2021). A site's number counts its element's sites in the structure's order.", "At Au1 the isomer shift comes out as +1.05 mm/s.", "At Au2 the isomer shift comes out as +0.83 mm/s.", "By Löwdin's projections in the DFT code, Au1's d orbitals hold 9.61 electrons, and dxy + dx²−y² − (dxz + dyz)/2 − dz² is +0.02, with z along the axis of Vzz; Au2's d orbitals hold 9.63 electrons, and dxy + dx²−y² − (dxz + dyz)/2 − dz² is −0.01, with z along the axis of Vzz. These counts move charge from anions to cations, so they compare only between sites with like neighbours, and to about 0.03 electron. A positive imbalance makes Vzz more positive, but uneven p orbitals, which aren't counted, often outweigh it.", "The isomer shift is against a source in Pt, from the density at the nucleus by a straight line that is fitted to the measured shifts of 12 sites. It misses those by nearly a fifth of their range, so the shift isn't given as a value."]}, "run_times": {"this_property": ["r²SCAN single point with electric field gradients (22 atoms, 500 k-points): 54 s on 16 vCPUs (Intel Xeon).", "r²SCAN single point with electric field gradients on a coarser k-mesh as a check (22 atoms, 256 k-points): 93 s on 4 vCPUs (Intel Xeon).", "r²SCAN single point (22 atoms, 256 k-points): 37 s on 16 vCPUs (AMD EPYC).", "Together these used 30 vCPU-minutes."]}}